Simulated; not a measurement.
{"formula": "Mg3Al4Ge2", "space_group": "P-62m", "property": "orbital make-up of the electronic states", "method": {"name": "r²SCAN, with Löwdin's projections of the states", "program": "our DFT code", "known_error": "In our tests on 61 crystals, our DFT code and VASP agreed within 0.05 eV on a centre and 1 point on a share nine times in ten, but another choice of orbitals often changes a share by 10 to 60% of itself, and typically moves a centre by 0.1 eV, or by 0.3 for an early metal's d and 0.7 for a metal's p."}, "notes": ["Our DFT code projects the states on free atoms' orbitals, made orthogonal by Löwdin's method, and our own script averages over energy, so counts and shares are approximate.", "A shell's centre is the mean energy of the middle 80% of its filled states, over all its element's atoms, and its marks are the means around their 10% and 90% points. Its count includes its share of the bonds, so a formally empty shell has one too.", "Energies are from the Fermi level, and states are counted down to −17 eV. A shell may have gaps between its marks, so its centre is a mean and needn't be a level. Weight in a distant band can pull a mark far out, and the centre too.", "Densities of states are of both spins, and are converged to about 5%, except beside narrow peaks and in dips. Those at the Fermi level are averaged over about 0.1 eV, so beside a steep edge they take in its tail."], "caution": "Some of these results are doubtful; see the notes after them.", "values": {"filled_shells": {"Al 3p": {"electrons_per_atom": 2.4, "centre_eV": -4.22, "lower_mark_eV": -9.1, "upper_mark_eV": -1.1}, "Ge 4s": {"electrons_per_atom": 1.5, "centre_eV": -8.94, "lower_mark_eV": -10.9, "upper_mark_eV": -3.3}, "Ge 4p": {"electrons_per_atom": 3.6, "centre_eV": -3.37, "lower_mark_eV": -6.3, "upper_mark_eV": -1.1}}, "states_at_the_fermi_level_per_eV_per_atom": 0.33, "mean_states_per_eV_per_atom_in_ranges_from_the_fermi_level": {"−1.5 to 0 eV": 0.28, "−0.3 to 0 eV": 0.31, "0 to 0.3 eV": 0.36, "0 to 1.5 eV": 0.37}, "shares_at_the_fermi_level_percent": {"Al 3p": 37, "Ge 4p": 17, "Ge 4s": 5, "the rest": 41}, "states_at_the_fermi_level_per_eV_per_atom_of_its_element": {"Al 3p": 0.28, "Ge 4s": 0.069, "Ge 4p": 0.26}}, "structure": {"cell": {"a": 6.754, "c": 4.208}, "sites": [["Mg", "3f", 0.421, 0, 0], ["Al", "1a", 0, 0, 0], ["Al", "3g", 0.7529, 0, 0.5], ["Ge", "2d", "1/3", "2/3", 0.5]], "relaxed_in": "r²SCAN", "starting_structure": "a calculated one from the Alexandria database"}, "ground_state": {"method": "r²SCAN", "program": "our DFT code", "energy_above_hull_meV_per_atom": 106, "magnetic_order": "none"}, "notes_on_the_results": {"notes": ["Within 1.5 eV of the Fermi level the density of states, per eV and atom and averaged over about 0.1 eV, is highest (0.46) at +1.15 eV. Within 1.5 eV of the Fermi level it is lowest (0.22) at −0.50 eV.", "The rest of the states lies in shells that aren't named, such as most elements' outer s, or in no orbital, as between the atoms. At the Fermi level it is so large that the named shells are a poor description. Most metals' empty p shells aren't projected on, so their neighbours' counts and shares take in part of that weight."]}, "run_times": {"this_property": ["Our DFT code, r²SCAN single point with density of states (9 atoms, 324 k-points, 1,936-point k-mesh for the density of states): 58 s on 4 vCPUs (Intel Xeon)."]}}